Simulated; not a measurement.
{"film": "amorphous In–Ga–Zn oxide (In:Ga:Zn = 2:2:1)", "defect": "one added H", "method": "Plane-wave PAW DFT in VASP 6.6.1, with the potentials In_d, Ga_d_GW, Zn, O and H, at 450 eV, in a periodic amorphous cell of about 72 metal atoms, made self-consistent at the one k-point (¼, ¼, ¼). Each run begins with a rough one in PBEsol, which in a charged cell gives a BRMIX warning, as it starts from neutral atoms. Every run is a single point at a structure that r²SCAN relaxed in our DFT code, in a cell that a learned potential had quenched. A defect's structure is a minimum from a search about one site. It needn't be the lowest there, nor its charge the stable one. The cell has one defect for about 100 O, and a uniform background cancels any charge. Its O are matched to the perfect film's by the least movement, which also names any vacant site, and a distance from the defect is from the nearest of that site and its H. r²SCAN and LAK are meta-GGAs, and HSE06 is a screened hybrid. A quadrupole coupling, as NMR sees it, is C_Q = eQV_zz/h, where V_zz is the largest principal value in size of the electric field gradient at the nucleus, with the atoms at rest and no spin. η is that tensor's asymmetry, from 0 to 1, and near 1 the sign of C_Q means little. Q is 2.85783 for ²H, −25.58 for ¹⁷O, 772 for ¹¹⁵In, 107 for ⁷¹Ga and 122 for ⁶⁷Zn, in mb (Pyykkö, Mol. Phys. 116, 1328, 2018), the last good to 8%. The cores are frozen, so their polarisation is left out. The atoms described are any H, any hydroxyl's O, the nearest metal to any H on metal and, where electrons are trapped, the nearby metal or pair of metals whose spheres gain most s electrons in r²SCAN. Beside an H, those must also match the metals that hold the electrons in our DFT code. If that leaves no O or no metal, the most changed one is added, which is that within 4 Å whose 1s level the defect moves most, up or down. In, Ga and Zn count as bonded to O within 2.65, 2.35 and 2.5 Å, and to H within 2.45, 2.2 and 2.25, and H to O within 1.3.", "film's_making": "The film is modelled by 8 cubic, periodic and stoichiometric cells of 168 atoms, with no surface and no hydrogen of their own. A learned potential cooled each from a melt, at 10 K/ps from 1,900 to 700 K, at no pressure. r²SCAN relaxed the cells to zero pressure, though a cube keeps a shear stress of about 1 GPa, and aged them: it put a vacancy (neutral, and +2) or a proton at each O, or a hydride beside each metal atom, relaxed, undid that and relaxed again, and kept any form that was over 0.04 eV lower with no O–O or metal–metal bond. A wider search can still find lower ones. A sputtered or ALD film isn't made so, and its structure may differ.", "known_errors": "Against PySCF's r²SCAN with all electrons in 11 small molecules, the gradients at In, Ga and Zn were on average 10 to 12% too small with the usual potentials, and 2 to 4% with semicore ones, which free the next s and p shells. With either they were about 4% too small at O, and 3% too large at H. In four cells of amorphous InGaZnO₄, semicore potentials raised In's by 10%, Ga's by 9% and Zn's by 4%. No value here is corrected for that. In five defects' cells with the usual potentials, a cutoff of 600 eV or four k-points moved an element's in r²SCAN by under 1% on average. No larger cell was tried, and no second code has repeated a film.", "lab_check": "Against seven measured couplings of Zn, Ga and O in crystalline oxides and hydroxides, r²SCAN's median miss was 20%, which misses our bar of 15%, LAK's 20% and HSE06's 18%. r²SCAN's were 20 to 26% too small at three Ga, 43% at the one Zn, and up to 17% too large at three O. With semicore potentials, which we tried afterwards, its median miss was 18%. We found none at In or H, or in a film.", "series": "Quadrupole couplings: added H atoms in amorphous In–Ga–Zn oxide (In:Ga:Zn = 2:2:1)", "cell": {"name": "cell 3, site 73", "atoms_with_no_defect": "In28 Ga28 Zn14 O98", "side_Å": 12.84, "film's_density_g/cm³": 5.88}, "charge": "−1", "hydrogen_is": "a hydroxyl", "atoms_within_4_Å_of_the_defect_or_described_below,_by_their_numbers_in_this_cell,_xyz_in_Å": "H 168: 0.00 0.00 0.00; O 89: 0.67 -0.30 -0.67; O 132: -1.20 0.60 0.99; Ga 41: -1.08 2.01 -0.23; O 136: -1.56 -1.79 -1.07; In 24: 0.44 -2.51 -0.53; In 4: -0.49 -0.49 -2.58; O 106: -1.17 1.41 -1.99; Ga 49: 2.05 -0.99 1.46; O 129: 0.54 -2.21 1.68; In 23: -2.68 -0.87 0.47; O 159: 0.52 2.93 -0.17; O 163: 2.99 0.52 0.74; O 114: 1.30 0.22 2.87; O 73: 2.48 -2.07 -0.10; In 22: 2.44 2.09 -0.75; In 21: -0.81 0.75 3.20; O 97: 0.79 -2.24 -2.71; Zn 67: 3.87 -0.58 -0.60; O 101: -3.85 0.99 -0.19; Ga 45: 3.01 1.05 -3.08", "about_this_form": ["This form is a minimum in r²SCAN, but not in HSE06. Relaxing it in HSE06 in our DFT code led to another structure, with a move of 0.6 Å and a formation energy about 0.1 eV lower. All values here, HSE06's included, are at r²SCAN's structure.", "Its H is bonded as at charge +1, and metals nearby trap the two further electrons. Except in Ga-rich films with no In, such forms nearly always lie over their site's form at +1 in HSE06, even with the Fermi level at the conduction edge."], "nuclei": [{"nucleus": "²H of atom 168", "is": "a hydroxyl's H", "neighbours_(and_how_many_O_each_metal_has)": "nearest O at 0.986 and 1.67 Å; its O has In at 2.23 Å (6 O), In at 2.25 Å (6 O)", "C_Q_MHz": {"r²SCAN": 0.219, "LAK": 0.217, "HSE06": 0.221}, "η": {"r²SCAN": 0.05, "LAK": 0.05, "HSE06": 0.05}}, {"nucleus": "¹⁷O of atom 89", "is": "a hydroxyl's O", "neighbours_(and_how_many_O_each_metal_has)": "In at 2.23 Å (6 O), In at 2.25 Å (6 O); H at 0.986 Å", "from_the_defect_Å": 0.99, "in_the_perfect_film": "Ga at 1.81 Å (4 O), In at 2.09 Å (6 O), In at 2.50 Å (6 O)", "moved_from_there_Å": 2.1, "in_the_perfect_film_in_r²SCAN": {"C_Q_MHz": 5.59, "η": 0.33}, "C_Q_MHz": {"r²SCAN": -4.98, "LAK": -5.32, "HSE06": -4.97}, "η": {"r²SCAN": 0.28, "LAK": 0.24, "HSE06": 0.29}}, {"nucleus": "⁷¹Ga of atom 45", "is": "a metal with a share of the trapped electrons", "neighbours": "O at 1.83, 1.93 and 2.08 Å; nearest metal In at 2.61 Å", "from_the_defect_Å": 4.43, "in_the_perfect_film": "O at 1.80, 1.81, 1.86 and 1.98 Å; nearest metal Zn at 3.03 Å", "moved_from_there_Å": 0.26, "s_electrons_gained_in_r²SCAN": 0.12, "in_the_perfect_film_in_r²SCAN": {"C_Q_MHz": 28.0, "η": 0.21}, "C_Q_MHz": {"r²SCAN": 31.6, "LAK": 32.7, "HSE06": 32.7}, "η": {"r²SCAN": 0.92, "LAK": 0.95, "HSE06": 0.94}}, {"nucleus": "¹¹⁵In of atom 22", "is": "a metal with a share of the trapped electrons", "neighbours": "O at 2.17, 2.18, 2.23, 2.27 and 2.60 Å; nearest metal Ga at 2.61 Å", "from_the_defect_Å": 3.3, "in_the_perfect_film": "O at 2.09, 2.11, 2.12, 2.15, 2.28 and 2.30 Å; nearest metal Zn at 3.01 Å", "moved_from_there_Å": 0.34, "s_electrons_gained_in_r²SCAN": 0.09, "in_the_perfect_film_in_r²SCAN": {"C_Q_MHz": -137, "η": 0.7}, "C_Q_MHz": {"r²SCAN": -175, "LAK": -186, "HSE06": -189}, "η": {"r²SCAN": 0.59, "LAK": 0.56, "HSE06": 0.59}}], "other_atoms_within_4_Å": {"columns": "the atom (and its neighbours), its distance from the defect in Å, C_Q in MHz in the perfect film in r²SCAN, the same here in r²SCAN, LAK and HSE06, and η here in r²SCAN", "rows": ["O 132 (In2Ga) 1.67 5.34 5.07 4.83 5.26 0.73", "Ga 41 (4 O) 2.29 12.9 -8.5 -8.5 -9.0 0.86", "O 136 (In4) 2.60 -2.12 1.58 1.45 1.71 0.32", "In 24 (6 O) 2.60 -265 -184 -183 -193 0.91", "In 4 (6 O) 2.67 -255 272 268 287 0.65", "O 106 (InGa2) 2.70 5.40 5.13 4.78 5.33 0.58", "Ga 49 (5 O) 2.70 13.8 13.1 13.2 13.4 0.56", "O 129 (InGa2) 2.82 5.00 5.06 4.76 5.23 0.80", "In 23 (6 O) 2.86 178 121 119 126 0.93", "O 159 (In2GaZn) 2.98 -1.60 -2.00 -1.87 -2.13 0.62", "O 163 (In2GaZn) 3.12 -1.63 -1.38 -1.29 -1.52 0.46", "O 114 (InGa2Zn) 3.16 3.14 2.75 2.57 2.94 0.46", "O 73 (In2GaZn) 3.23 2.71 2.33 2.15 2.48 0.13", "In 21 (6 O) 3.38 138 149 147 155 0.33", "O 97 (In2Ga) 3.60 3.86 2.85 2.67 2.97 0.91", "Zn 67 (4 O, was 5 O) 3.96 -13.6 23.0 23.6 23.6 0.43", "O 101 (In3Ga) 3.98 3.07 2.98 2.72 3.22 0.75"]}, "run_times": ["r²SCAN ground state, with core levels and field gradients, in VASP, 2 runs (168 to 169 atoms): 775 to 834 s each on 16 vCPUs (AMD EPYC).", "LAK ground state, with core levels and field gradients, in VASP (169 atoms): 992 s on 16 vCPUs (AMD EPYC).", "HSE06 ground state, with core levels and field gradients, in VASP (169 atoms): 3,392 s on 16 vCPUs (AMD EPYC)."]}